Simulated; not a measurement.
{"formula": "RuSn2", "space_group": "I4/mcm", "property": "phonon spectrum", "method": {"name": "harmonic phonons by finite displacements in r²SCAN", "program": "The DFT code for the forces and phonopy 4.13 for the interpolation, with our own scripts for the force constants and sums", "known_error": "In our tests on crystals that r²SCAN makes metals without moments, the entropy at 298 K was typically 2% from the measured one and at worst 13% too low (13 crystals), the highest optical frequency at Γ, without any longitudinal shift, typically 4% and at worst 14% (14), and the zone's boundary wasn't tested."}, "notes": ["The force constants are from frozen waves at 4 distinct wavevectors, on a superlattice that is at least 10 Å across.", "The electrons are smeared by 0.15 eV, which weakens any anomaly that comes from the Fermi surface.", "The sums over the modes are given whether or not the crystal survives to each temperature, and leave out anharmonicity, thermal expansion and the electrons' part.", "The k-points can move a metal's low modes far: in our tests a denser mesh raised one by half in one metal, and made a large imaginary one real in another.", "An instability that the Fermi surface causes between the calculated wavevectors could be missed, as could a weak one to a uniform strain.", "The Debye temperature is that of a Debye spectrum with the same mean frequency, and can lie far from the usual one, which rests on the sound waves.", "The dispersion's lines are in the reciprocal axes of the conventional cell, and run from Γ up to the wave that doubles the primitive cell. A point with * is interpolated, which is least sure for the lowest branches, and can make a real mode imaginary.", "Wavevectors q are in the reciprocal axes of the conventional cell.", "The values leave out spin–orbit coupling."], "values": {"has_imaginary_modes": false, "highest_frequency_cm-1": 229, "optical_frequencies_at_gamma_cm-1": [81, 81, 99, 101, 115, 115, 125, 138, 141, 141, 148, 164, 195, 195, 229], "frequencies_at_zone_boundary_cm-1": {"q = (1/2, 1/2, 0)": [38, 52, 66, 84, 87, 89, 95, 104, 122, 134, 134, 147, 150, 155, 156, 190, 196, 222], "q = (0, 0, 1)": [55, 55, 90, 90, 92, 92, 97, 110, 114, 125, 130, 130, 143, 165, 169, 177, 177, 217], "q = (1/2, 0, 1/2)": [68, 68, 83, 83, 100, 100, 115, 115, 136, 136, 141, 141, 153, 153, 170, 170, 197, 197]}, "dispersion_cm-1": {"(ζ, 0, 0)": {"ζ = 0": [0, 0, 0, 81, 81, 99, 101, 115, 115, 125, 138, 141, 141, 148, 164, 195, 195, 229], "ζ = 1/4*": [30, 38, 59, 73, 76, 99, 101, 111, 116, 129, 134, 138, 144, 153, 158, 194, 194, 227], "ζ = 1/2*": [56, 60, 66, 68, 96, 100, 103, 111, 123, 125, 129, 134, 144, 146, 163, 188, 191, 224], "ζ = 3/4*": [54, 55, 79, 84, 93, 94, 109, 110, 119, 125, 128, 136, 145, 151, 167, 179, 185, 220], "ζ = 1": [55, 55, 90, 90, 92, 92, 97, 110, 114, 125, 130, 130, 143, 165, 169, 177, 177, 217]}, "(ζ, ζ, 0)": {"ζ = 0": [0, 0, 0, 81, 81, 99, 101, 115, 115, 125, 138, 141, 141, 148, 164, 195, 195, 229], "ζ = 1/8*": [22, 25, 44, 77, 78, 100, 100, 113, 114, 128, 136, 139, 143, 151, 161, 195, 195, 228], "ζ = 1/4*": [42, 49, 67, 67, 82, 96, 102, 107, 112, 131, 136, 136, 148, 155, 156, 193, 195, 226], "ζ = 3/8*": [50, 57, 58, 69, 92, 97, 98, 104, 121, 125, 134, 144, 151, 153, 158, 191, 196, 223], "ζ = 1/2": [38, 52, 66, 84, 87, 89, 95, 104, 122, 134, 134, 147, 150, 155, 156, 190, 196, 222]}, "(0, 0, ζ)": {"ζ = 0": [0, 0, 0, 81, 81, 99, 101, 115, 115, 125, 138, 141, 141, 148, 164, 195, 195, 229], "ζ = 1/4*": [31, 31, 60, 93, 93, 101, 106, 110, 110, 124, 143, 145, 145, 156, 166, 188, 188, 221], "ζ = 1/2*": [52, 52, 102, 102, 102, 103, 108, 108, 118, 123, 134, 147, 147, 169, 174, 174, 189, 197], "ζ = 3/4*": [61, 61, 93, 93, 101, 101, 110, 113, 114, 124, 135, 135, 137, 167, 173, 175, 175, 211], "ζ = 1": [55, 55, 90, 90, 92, 92, 97, 110, 114, 125, 130, 130, 143, 165, 169, 177, 177, 217]}}, "density_of_states": {"bin_width_cm-1": 20, "percent_of_modes": [0, 1, 5, 10, 16, 14, 14, 17, 8, 9, 3, 2]}, "mean_frequency_cm-1": 126, "mean_frequency_by_element_cm-1": {"Ru": 136, "Sn": 121}, "debye_temperature_of_the_mean_frequency_K": 242, "widest_gap_cm-1": 0, "zero_point_energy_meV_per_atom": 23.5, "vibrational_free_energy_meV_per_atom": {"50 K": 23, "100 K": 17, "200 K": -7, "298 K": -42, "600 K": -195, "1000 K": -458}, "vibrational_entropy_J_per_K_mol_atoms": {"50 K": 4.9, "100 K": 15.2, "200 K": 30.0, "298 K": 39.4, "600 K": 56.6, "1000 K": 69.2}, "isochoric_heat_capacity_J_per_K_mol_atoms": {"50 K": 10.2, "100 K": 18.9, "200 K": 23.1, "298 K": 24.1, "600 K": 24.7, "1000 K": 24.9}, "isochoric_specific_heat_at_298_K_J_per_g_K": 0.214, "mean_on_site_force_constant_N_per_m": {"Ru": 127, "Sn": 113}, "rms_displacement_along_one_axis_at_298_K_Å": {"Ru": 0.085, "Sn": 0.08}, "rms_displacement_along_one_axis_at_0_K_Å": {"Ru": 0.039, "Sn": 0.036}, "rms_displacement_by_axis_at_298_K_Å": {"Ru": {"c": 0.071, "perpendicular to c": 0.092}, "Sn": {"c": 0.088, "perpendicular to c": 0.075}}}, "structure": {"cell": {"a": 6.381, "c": 5.768}, "sites": [["Ru", "4a", 0, 0, 0.25], ["Sn", "8h", 0.1634, 0.6634, 0]], "relaxed_in": "r²SCAN", "starting_structure": "a calculated one from the Materials Project"}, "ground_state": {"method": "r²SCAN", "program": "dft", "energy_above_hull_meV_per_atom": 68, "magnetic_order": "none"}, "notes_on_the_results": {"notes": ["The zone's boundary is listed only where a wave doubles the cell. The softest mode there has 100% of its kinetic energy on Ru, and moves the atoms mostly perpendicular to c. Ru moves furthest.", "The spectrum has no gap wider than 6 cm⁻¹."]}, "run_times": {"this_property": ["r²SCAN single point (6 atoms, 768 k-points): 16 s on 4 vCPUs (Intel Xeon).", "r²SCAN single point, 14 runs: from 17 s (6 atoms, 768 k-points) to 68 s (12 atoms, 384 k-points) on 16 vCPUs, summing to 10 min.", "phonopy, phonon spectrum and thermal properties from given force constants (6 atoms): 2 s on 4 vCPUs (AMD EPYC).", "phonopy, phonon density of states from given force constants (6 atoms): 1 s on 4 vCPUs (AMD EPYC).", "phonopy, phonon dispersion from given force constants (6 atoms): 2 s on 4 vCPUs (AMD EPYC).", "Together these used 2.7 vCPU-hours."]}}